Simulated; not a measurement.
{"material": "amorphous Zn₆₆Sn₃₄ oxide", "family": "amorphous oxide semiconductors", "design": {"base": "Zn", "second": "Sn", "second_percent": 34, "third": null, "third_percent": 0, "fourth": null, "fourth_percent": 0}, "nominal_atomic_percent": {"O": 57.26, "Sn": 14.53, "Zn": 28.21}, "method": "One cell of this glass, which learned potentials quenched from the melt and DFT then relaxed. One cell's values scatter about the glass's. Springs kept the hot anions from pairing. So fast a quench leaves more disorder than a real glass has, and the composition may really crystallise or unmix. VASP then calculated the cells in r²SCAN+rVV10 at one k-point, without spin. A cell counts as relaxed if no force is over 0.15 eV/Å. A learned potential proposes how the ions follow a strain or a field, and directions in which it slides are pinned. That can leave one cell's modulus a fifth too high. The moduli are Voigt's averages, an upper bound. Neighbours are counted within 1.32 times the cation's usual distance to its three nearest anions, and their means are over the cations. The mean bond length averages each kind of bond's median. The formation energy is from the elements' crystals and molecules, whose runs had their own cutoff and k-meshes, with no correction. The electrons' responses are plain r²SCAN's. ε∞ is from our DFT code, by perturbation theory on a 3×3×3 mesh, with the cells as VASP had relaxed them. The ions' part of κ is VASP's, with Born charges from a finite field at one k-point. The spectrum is VASP's, of independent electrons on a 3×3×3 mesh, with the empty bands raised by HSE06's shift. Tauc's line is fitted where α is 30,000 to 200,000 per cm, and no gap is given where it ends well below the cells' lowest transitions. The index is at 633 nm, from our DFT code's ε∞, with that spectrum's dispersion.", "check_against_measurements": {"summary": "Against measurements on dense films and bulk glasses of oxides and oxynitrides, this method's mean error, and its root-mean-square error in a change, were: density 1% low and 5% (45 cases); Young's modulus 18% low and 21% (29 cases); index 1% high and 3% (34 cases); dielectric constant κ 3% low and 37% (76 cases); Tauc gap 13% low and 23% (31 cases, and 1 with no value). Over amorphous materials of all sorts, they were 1% high and 2% for 50 bond lengths, and 1% high and 13% for 53 coordination numbers. No formation energy or thermal conductivity was compared. Those cases had ε∞ from VASP's finite field at one k-point, so the index and κ with our DFT code's ε∞ haven't been compared with measurements.", "properties": {"density": {"bar": "met", "least_change_taken_as_resolved": "12%"}, "Young's modulus": {"bar": "missed, with an error in a change of 21% (23% among films), against a bar of 11% and 64% for predicting no change", "least_change_taken_as_resolved": "26%"}, "refractive index": {"bar": "missed, with an error in a change of 4.1% among films, against a bar of 3.5% and 19% for predicting no change", "least_change_taken_as_resolved": "7%"}, "dielectric constant κ": {"bar": "missed, with an error in a change of 37% (45% among films), against a bar of 15% and 90% for predicting no change", "least_change_taken_as_resolved": "57%"}, "mean bond length": {"bar": "missed, with an error in a change of 2.7% among films, against a bar of 2% and 22% for predicting no change", "least_change_taken_as_resolved": "4%"}, "mean coordination number": {"bar": "missed, with an error in a change of 13% (15% among films), against a bar of 10% and 69% for predicting no change", "least_change_taken_as_resolved": "17%"}}}, "atoms_in_the_cell": {"O": 58, "Sn": 15, "Zn": 28}, "density_g_per_cm3": 6.24, "youngs_modulus_gpa": 115.082, "mean_coordination": 4.977, "mean_bond_length_angstrom": 2.036, "formation_energy_ev_per_atom": -1.677, "static_dielectric_constant": 14.731, "refractive_index": 2.14, "bulk_modulus_gpa": 120.739, "shear_modulus_gpa": 42.904, "electronic_dielectric_constant": 4.332, "hse06_gap_between_levels_at_gamma_ev": 2.337, "failures": [], "structure_from_the_learned_potential": {"cubic_cell_side_angstrom": 10.665, "positions_angstrom": {"O": [[0.721, 6.941, 2.584], [2.772, 2.791, 5.346], [8.825, 6.351, 1.357], [4.575, 10.029, 4.094], [4.034, 9.345, 0.963], [6.35, 3.821, 9.382], [1.427, 7.142, 5.506], [1.751, 9.541, 3.477], [6.705, 7.084, 3.04], [5.229, 9.35, 9.088], [1.029, 1.472, 8.314], [8.467, 3.426, 1.02], [5.184, 1.965, 4.31], [8.958, 8.668, 0.125], [4.761, 0.586, 6.806], [8.37, 5.609, 9.254], [8.628, 2.732, 8.499], [3.673, 3.128, 8.349], [7.98, 1.992, 3.729], [0.006, 2.075, 2.982], [0.566, 4.288, 4.545], [7.65, 8.57, 8.059], [7.474, 8.148, 5.348], [6.471, 7.542, 0.351], [9.392, 8.903, 3.017], [9.536, 6.809, 5.08], [7.316, 10.587, 5.95], [4.759, 6.336, 9.005], [9.21, 1.058, 0.419], [6.085, 4.875, 4.091], [10.261, 1.744, 6.03], [4.472, 8.284, 6.538], [1.398, 1.627, 0.655], [10.141, 9.457, 5.525], [3.367, 0.58, 9.502], [7.039, 5.914, 6.673], [0.292, 3.609, 9.773], [0.876, 4.252, 1.821], [8.697, 4.639, 3.723], [2.36, 10.375, 6.304], [1.079, 4.451, 7.422], [3.628, 4.242, 2.916], [2.699, 8.566, 9.058], [10.295, 6.835, 7.677], [5.548, 1.529, 1.229], [0.753, 9.675, 0.723], [0.913, 6.605, 10.3], [5.968, 4.558, 1.451], [7.143, 10.025, 2.556], [3.973, 7.236, 3.657], [10.4, 9.49, 8.248], [6.491, 1.02, 9.181], [2.701, 1.397, 3.149], [6.341, 3.128, 6.596], [9.279, 4.218, 6.419], [4.051, 5.346, 6.156], [3.21, 3.777, 0.148], [3.797, 6.474, 0.989]], "Sn": [[4.576, 7.818, 10.318], [7.554, 6.189, 4.692], [0.387, 8.236, 4.062], [7.536, 4.306, 7.793], [1.951, 3.256, 3.434], [9.607, 2.946, 4.562], [9.122, 8.3, 6.821], [10.394, 2.738, 0.913], [0.194, 5.641, 6.078], [4.956, 5.898, 2.615], [3.534, 0.892, 5.04], [3.699, 9.801, 7.767], [2.307, 2.327, 9.654], [7.86, 8.163, 1.781], [10.433, 2.879, 7.742]], "Zn": [[7.614, 2.262, 10.168], [7.228, 3.651, 2.73], [8.309, 9.798, 4.41], [9.977, 10.201, 10.079], [10.099, 5.497, 2.569], [3.474, 8.875, 2.816], [2.413, 9.923, 10.598], [10.272, 5.478, 9.518], [4.913, 3.803, 5.174], [4.494, 3.088, 1.515], [6.864, 10.304, 7.933], [0.053, 7.839, 0.959], [7.856, 7.513, 9.601], [6.76, 1.633, 5.404], [0.925, 7.922, 8.764], [5.269, 6.579, 7.202], [0.512, 0.055, 6.802], [4.568, 4.549, 9.618], [5.152, 0.263, 10.458], [5.494, 0.515, 2.826], [2.119, 5.465, 0.783], [7.545, 5.139, 0.371], [3.324, 7.01, 5.41], [5.804, 9.206, 5.402], [5.34, 2.134, 8.029], [1.255, 0.311, 2.256], [2.868, 4.023, 6.869], [8.291, 0.802, 2.072]]}}, "structure_relaxed_by_dft": {"cubic_cell_side_angstrom": 10.65, "positions_angstrom": {"O": [[0.745, 6.916, 2.573], [2.772, 2.791, 5.348], [8.828, 6.347, 1.348], [4.565, 10.012, 4.094], [4.034, 9.343, 0.963], [6.324, 3.802, 9.354], [1.427, 7.129, 5.5], [1.747, 9.528, 3.476], [6.703, 7.068, 3.027], [5.227, 9.327, 9.078], [1.022, 1.46, 8.318], [8.451, 3.423, 1.031], [5.182, 1.962, 4.301], [8.927, 8.665, 0.105], [4.766, 0.596, 6.798], [8.35, 5.592, 9.241], [8.607, 2.711, 8.488], [3.663, 3.124, 8.339], [7.968, 1.978, 3.725], [0.001, 2.06, 2.982], [0.571, 4.275, 4.549], [7.607, 8.54, 8.027], [7.469, 8.134, 5.32], [6.458, 7.51, 0.347], [9.392, 8.88, 2.987], [9.53, 6.789, 5.048], [7.327, 10.566, 5.946], [4.738, 6.326, 8.987], [9.196, 1.058, 0.41], [6.077, 4.87, 4.089], [10.252, 1.744, 6.027], [4.469, 8.281, 6.534], [1.398, 1.621, 0.659], [10.126, 9.443, 5.499], [3.371, 0.579, 9.49], [7.046, 5.909, 6.66], [0.282, 3.607, 9.765], [0.874, 4.239, 1.826], [8.685, 4.62, 3.713], [2.362, 10.37, 6.298], [1.074, 4.446, 7.421], [3.631, 4.24, 2.923], [2.688, 8.558, 9.042], [10.263, 6.83, 7.658], [5.591, 1.533, 1.232], [0.739, 9.663, 0.719], [0.915, 6.605, 10.282], [5.958, 4.549, 1.442], [7.135, 10.004, 2.552], [3.977, 7.232, 3.655], [10.36, 9.486, 8.218], [6.484, 1.01, 9.181], [2.7, 1.397, 3.141], [6.333, 3.126, 6.581], [9.262, 4.212, 6.413], [4.054, 5.348, 6.147], [3.205, 3.764, 0.165], [3.789, 6.468, 0.989]], "Sn": [[4.565, 7.806, 10.302], [7.55, 6.174, 4.677], [0.387, 8.216, 4.049], [7.526, 4.296, 7.78], [1.956, 3.257, 3.433], [9.592, 2.937, 4.556], [9.098, 8.306, 6.806], [10.376, 2.731, 0.914], [0.191, 5.633, 6.072], [4.952, 5.891, 2.611], [3.53, 0.894, 5.034], [3.698, 9.798, 7.761], [2.308, 2.321, 9.646], [7.848, 8.153, 1.766], [10.415, 2.874, 7.744]], "Zn": [[7.589, 2.262, 10.172], [7.201, 3.633, 2.732], [8.294, 9.784, 4.378], [9.953, 10.19, 10.05], [10.087, 5.485, 2.567], [3.469, 8.866, 2.812], [2.4, 9.91, 10.583], [10.251, 5.479, 9.52], [4.894, 3.795, 5.163], [4.498, 3.07, 1.515], [6.858, 10.29, 7.928], [0.046, 7.829, 0.958], [7.837, 7.5, 9.572], [6.752, 1.624, 5.406], [0.917, 7.911, 8.738], [5.284, 6.586, 7.195], [0.51, 0.057, 6.779], [4.549, 4.547, 9.615], [5.154, 0.251, 10.461], [5.489, 0.508, 2.827], [2.105, 5.475, 0.809], [7.529, 5.141, 0.376], [3.326, 7.022, 5.411], [5.804, 9.19, 5.389], [5.34, 2.141, 8.035], [1.24, 0.308, 2.255], [2.868, 4.04, 6.87], [8.266, 0.812, 2.058]]}}, "run_times": ["r²SCAN response to a field in our DFT code, 4 runs (98 to 103 atoms): 27 to 45 s each on one H100."]}